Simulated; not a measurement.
{"formula": "CmCrPo2O", "space_group": "C2/m", "property": "electric field gradients and quadrupole couplings", "method": {"name": "r²SCAN", "program": "dft", "known_error": "In our tests on 74 crystals, none a known magnet or with a U, 83 quadrupole couplings lay typically 10% from the measured ones, but small ones can be far off, and in four salts with nearly degenerate d orbitals Fe's Mössbauer splittings were mostly 1.6 to 3 times too large."}, "notes": ["The gradients are for atoms at rest. Vzz is the tensor's principal value of largest size. A coupling is the size of eQVzz/h, for the isotope's tabulated quadrupole moment Q (Stone, IAEA, INDC(NDS)-0833, 2021). A site's number counts its element's sites in the structure's order.", "Spin–orbit coupling is left out, which can move the gradients at and beside Cm and Po. In our tests it moved some heavy elements' by next to nothing, and Bi's in Bi₂Se₃ by over half.", "We haven't compared a gradient at Po1 and Po2 with measurement, so the known error doesn't cover it.", "The gradients are those of the magnetic state, whose order, uneven filling of the orbitals or slight distortion can give a site a gradient or an asymmetry that the structure's symmetry forbids. Where it makes a site's atoms differ, the largest is given. An NQR line leaves out the hyperfine field of that order, which would split it.", "The remaining notes are on the crystal's structure and ground state.", "Nearly all the compounds of Cm and Po from which the hull is built are copies of like elements' compounds, so a missing competing phase is likelier than usual.", "r²SCAN can give a metal moments that are too large, or that the real one lacks, and can choose the wrong order."], "caution": "Some of these results are doubtful; see the notes after them.", "structure": {"cell": {"a": 12.149, "b": 4.069, "c": 9.745, "beta": 94.28}, "sites": [["Cm", "4i", 0.2098, 0, 0.3511], ["Cr", "2a", 0, 0, 0], ["Cr", "2d", 0, 0.5, 0.5], ["Po", "4i", 0.0605, 0, 0.7083], ["Po", "4i", 0.3499, 0, 0.9288], ["O", "4i", 0.336, 0, 0.5441]], "relaxed_in": "r²SCAN", "starting_structure": "a guess, made by putting other elements into another crystal's structure, with its cell estimated from like compounds, by learned potentials and a fit to DFT's volumes"}, "values": {"sites": {"Cm": {"Vzz_1e21_V_per_m2": null}, "Cr1": {"Vzz_1e21_V_per_m2": 3.17, "asymmetry": 0.15, "isotope": "53Cr", "quadrupole_coupling_size_MHz": 11.5, "highest_NQR_line_MHz": 5.76}, "Cr2": {"Vzz_1e21_V_per_m2": -1.09, "asymmetry": 0.81, "isotope": "53Cr", "quadrupole_coupling_size_MHz": 3.96, "highest_NQR_line_MHz": 2.19}, "Po1": {"Vzz_1e21_V_per_m2": 27.7, "asymmetry": 0.88}, "Po2": {"Vzz_1e21_V_per_m2": 38.7, "asymmetry": 0.84}, "O": {"Vzz_1e21_V_per_m2": 2.69, "asymmetry": 0.44, "Vzz_axis": "towards a neighbouring Cr", "isotope": "17O", "quadrupole_coupling_size_MHz": 1.67, "highest_NQR_line_MHz": 0.483}}}, "ground_state": {"method": "r²SCAN", "program": "dft", "energy_above_hull_meV_per_atom": 108, "magnetic_order": "antiferromagnetic", "kind_of_order_is_decided_in_this_method": false}, "notes_on_the_results": {"notes": ["In 10²¹ V/m², Vzz comes out as +42.6 (asymmetry 0.40) at Cm. That isn't given as a value, since the f shell may be partly filled, and this calculation can't be relied on for which of its orbitals are filled.", "By Löwdin's projections, O's p orbital along the axis of Vzz holds 1.63 electrons, and the two across it 1.66 each on average. These counts move charge from anions to cations, so they compare only between sites with like neighbours, and to about 0.03 electron. In our tests an imbalance of under 0.2 electron followed the gradient poorly.", "At Cr1, Cr2, Po1 and Po2, a coarser mesh of k-points may change the gradient by up to a quarter, or by 0.04 × 10²¹ V/m² where it is small.", "Where the asymmetry is near 1, Vzz's sign and axis say little.", "The remaining notes are on the crystal's structure and ground state.", "The magnetic order is undecided, since the lowest states are too close to rank with confidence."]}, "run_times": {"this_property": ["r²SCAN single point with electric field gradients, 2 runs (20 atoms, spin-polarised): 2.0 min (180 k-points) and 3.3 min (400 k-points) on 16 vCPUs (Intel Xeon).", "r²SCAN single point (20 atoms, 192 k-points, spin-polarised): 2.0 min on 16 vCPUs (Intel Xeon).", "Together these used 1.9 vCPU-hours."]}}